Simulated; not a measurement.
{"formula": "CaNiCrO(PO4)2", "space_group": "Pnma", "property": "band gap", "method": {"name": "HSE06, without phonons or spin–orbit coupling", "program": "dft", "known_error": "In our tests on 44 magnetic insulators of 3d metals, HSE06 missed the measured gap, mostly an edge of absorption, by 0.7 eV on average, and was usually too wide."}, "notes": ["Excitations within a partly filled d shell can absorb light far below this gap.", "The remaining notes are on the crystal's structure and ground state.", "r²SCAN+U can choose the wrong magnetic order, or give one to a crystal that really has none."], "values": {"band_gap_eV": 2.69, "gap_type": "direct", "valence_top_at": "Γ", "conduction_bottom_at": "Γ", "least_direct_gap_eV": 2.69, "sizes_of_the_largest_moments_within_atomic_spheres_μB": {"Ni": 1.74, "Cr": 1.66, "O": 0.24}}, "structure": {"cell": {"a": 13.992, "b": 6.394, "c": 7.418}, "sites": [["Ca", "4c", 0.2203, 0.25, 0.1281], ["Ni", "4a", 0, 0, 0], ["Cr", "4c", 0.115, 0.25, 0.6565], ["P", "4c", 0.3043, 0.25, 0.6039], ["P", "4c", 0.44, 0.25, 0.1509], ["O", "4c", 0.0139, 0.25, 0.4983], ["O", "4c", 0.0537, 0.25, 0.8538], ["O", "4c", 0.2252, 0.25, 0.4569], ["O", "4c", 0.2407, 0.25, 0.7781], ["O", "4c", 0.4928, 0.25, 0.3311], ["O", "8d", 0.1282, 0.561, 0.6383], ["O", "8d", 0.135, 0.5525, 0.0976]], "relaxed_in": "r²SCAN+U (U = 2.4 eV on Ni and 1 eV on Cr)", "starting_structure": "a calculated one from the Materials Project"}, "ground_state": {"method": "r²SCAN+U", "program": "dft", "energy_above_hull_meV_per_atom": 6, "band_gap_eV": 1.1, "magnetic_order": "ferrimagnetic"}, "notes_on_the_results": {"notes": ["Both edges belong to the spin of the negative moments."]}, "run_times": {"this_property": ["HSE06 single point with band energies (56 atoms, 18 k-points, bands at 6 k-points, spin-polarised): 1.8 min on 32 vCPUs (AMD EPYC)."]}}